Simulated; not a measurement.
{"formula": "BaCdSb2", "space_group": "I4/mmm", "property": "relaxed structure and formation energy", "method": {"name": "r²SCAN+rVV10", "program": "dft", "known_error": "On compounds with a large volume per atom in our tests, it missed measured formation enthalpies by 0.06 eV per atom and volumes by 1.7% on average. Its competing phases and elements may have used one too. Put on one zero, their energies agreed within 0.13 meV per atom in nine of ten, but about one magnetic run in fifty ended in another state."}, "notes": ["A learned potential took the relaxation's first steps, and DFT finished it. No distortion of lower symmetry was looked for, except any that an order of spins or orbitals brings, so the crystal may be unstable against one.", "The values with spin–orbit coupling rest on a further run, with no atom moved. All the others leave it out.", "The hull is built from a list of measured and predicted phases of these elements, in the same method. Most of those were relaxed by a learned potential and then loosely by DFT, which in a few left the potential's cell as it was.", "The states at the Fermi level are averaged over about 0.1 eV.", "A label such as Sb1 counts that element's sites, in the structure's order.", "The formation energy is relative to bcc Ba, hcp Cd and rhombohedral Sb.", "A real form can lie above another if it is made at high pressure or temperature. DFT can also misrank two forms, as r²SCAN puts rutile above anatase, and hcp Co above bcc."], "structure": {"cell": {"a": 4.553, "c": 24.508}, "sites": [["Ba", "4e", 0, 0, 0.1122], ["Cd", "4d", 0, 0.5, 0.25], ["Sb", "4c", 0, 0.5, 0], ["Sb", "4e", 0, 0, 0.3251]], "relaxed_in": "r²SCAN+rVV10", "before_relaxation": {"source": "a calculated one from the Materials Project", "space_group": "I4/mmm", "cell": {"a": 4.613, "c": 24.823}, "sites": [["Ba", "4e", 0, 0, 0.1122], ["Cd", "4d", 0, 0.5, 0.25], ["Sb", "4c", 0, 0.5, 0], ["Sb", "4e", 0, 0, 0.3256]]}}, "values": {"formation_energy_eV_per_atom": -0.764, "energy_above_hull_meV_per_atom": 16, "cohesive_energy_eV_per_atom": 3.05, "band_gap_eV": 0.0, "states_at_fermi_level_per_eV_per_atom": 0.15, "unenhanced_sommerfeld_coefficient_mJ_per_K2_per_mol_of_atoms": 0.35, "density_g_per_cm3": 6.45, "volume_Å3_per_atom": 31.75, "magnetic_order": "none", "formation_energy_with_spin_orbit_eV_per_atom": -0.767, "band_gap_with_spin_orbit_eV": 0.0, "states_at_fermi_level_with_spin_orbit_per_eV_per_atom": 0.14, "dimensions_of_bonding": 3, "is_polar": false, "nearest_neighbours_Å": {"Cd–Sb": 2.93, "Sb–Sb": 3.22, "Ba–Sb": 3.57}, "neighbours": {"Ba": "8 Sb at 3.57 Å", "Cd": "4 Sb at 2.93 Å and 4 Cd at 3.22 Å", "Sb1": "4 Sb at 3.22 Å and 4 Ba at 3.57 Å", "Sb2": "4 Cd at 2.93 Å and 4 Ba at 3.57 Å"}, "lowest_mixture_of_other_formulas": [{"formula": "Ba2Cd2Sb3", "space_group": "C2/m", "share_of_atoms": 0.438, "formation_energy_eV_per_atom": -0.868, "structure_is_from": "the Materials Project"}, {"formula": "BaCd2Sb2", "space_group": "P-3m1", "share_of_atoms": 0.312, "formation_energy_eV_per_atom": -0.682, "structure_is_from": "the Materials Project"}, {"formula": "BaSb3", "space_group": "C2/m", "share_of_atoms": 0.25, "formation_energy_eV_per_atom": -0.695, "structure_is_from": "the Materials Project"}], "energy_above_that_mixture_meV_per_atom": 3}, "measured": ["Measured: density 6.56 g/cm³ (SrZnBi2 type, single crystal, X-ray density, X-ray diffraction)."], "notes_on_the_results": {"notes": ["The crystal lies 16 meV per atom above another structure of this formula, one from our own calculations in space group Imm2. That structure has a formation energy of −0.779 eV per atom and 32.0 Å³ per atom, and is listed with 8 atoms in its primitive cell. On its own mesh of k-points, that structure's gap is 0.1 eV in r²SCAN+rVV10 (a full calculation, which looks between those k-points, may find it up to 1 eV narrower, or closed).", "The relaxed crystal is itself among the listed phases, one from the Materials Project, and the Materials Project or the COD lists a sample in its space group.", "No moments survive from a start with parallel spins.", "It has no gap, as the valence and conduction bands overlap, by at least 0.25 eV.", "With spin–orbit coupling it has no gap, as the valence and conduction bands overlap by at least 0.12 eV. Without it there is none, as they overlap by at least 0.25 eV. The two overlaps come from different k-points, so a change in them needn't all be the coupling's."]}, "run_times": {"relaxation_and_ground_state": ["r²SCAN+rVV10 single point, 5 runs (8 atoms): from 9 s (128 k-points, light settings) to 15 s (400 k-points) on 4 vCPUs (AMD EPYC), summing to 67 s.", "r²SCAN+rVV10 relaxation (8 atoms, 100 k-points, 6 steps): 17 s on 4 vCPUs (AMD EPYC).", "r²SCAN+rVV10 relaxation (8 atoms, 400 k-points, 5 steps): 12 s on 16 vCPUs (Intel Xeon).", "r²SCAN+rVV10 single point with band energies, 4 runs (8 atoms, 243 k-points): from 8 s (bands at 64 k-points) to 15 s (bands at 292 k-points) on 16 vCPUs, summing to 43 s.", "r²SCAN+rVV10 single point with density of states (8 atoms, 147 k-points, 1,176-point k-mesh for the density of states): 14 s on 16 vCPUs (AMD EPYC).", "r²SCAN+rVV10+SOC single point with density of states (8 atoms, 147 k-points, 1,176-point k-mesh for the density of states): 1.7 min on 16 vCPUs (AMD EPYC).", "r²SCAN+rVV10+SOC single point with band energies (8 atoms, 147 k-points, bands at 11 k-points): 16 s on 16 vCPUs (AMD EPYC).", "Together these used 55 vCPU-minutes."]}}